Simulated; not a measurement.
{"formula": "IrPdB", "space_group": "Fdd2", "property": "relaxed structure and formation energy", "method": {"name": "r²SCAN", "program": "our DFT code", "known_error": "On alloys and other crystals with few anions or none in our tests, it missed measured formation enthalpies by 0.05 eV per atom and volumes by 1.5% on average. Its competing phases and elements may have used one too. Put on one zero, their energies agreed within 0.13 meV per atom in nine of ten, but about one magnetic run in fifty ended in another state."}, "notes": ["A learned potential took the relaxation's first steps, and DFT finished it. No distortion of lower symmetry was looked for, except any that an order of spins or orbitals brings, so the crystal may be unstable against one.", "The values with spin–orbit coupling rest on a further run, with no atom moved. All the others leave it out. In our tests on six compounds, our DFT code and VASP differed by 0.01 eV per atom on average in the coupling's effect on the formation energy.", "The hull is built from a list of measured and predicted phases of these elements, in the same method. Most of those were relaxed by a learned potential and then loosely by DFT, which in a few left the potential's cell as it was.", "In our tests the cohesive energies of 22 transition metals missed by 0.4 eV per atom on average, and a compound carries its elements' errors in proportion.", "The states at the Fermi level are averaged over about 0.1 eV.", "Our list of phases has no other structure of this formula, so none was compared."], "structure": {"cell": {"a": 8.793, "b": 10.174, "c": 6.645}, "sites": [["Ir", "16b", 0.0121, 0.1328, 0], ["Pd", "16b", 0.0878, 0.1148, 0.5909], ["B", "16b", 0.0604, 0.236, 0.2679]], "relaxed_in": "r²SCAN", "before_relaxation": {"source": "a measured one from the Crystallography Open Database", "space_group": "Fdd2", "cell": {"a": 8.771, "b": 10.131, "c": 6.621}, "sites": [["Ir", "16b", 0.0159, 0.1327, 0], ["Pd", "16b", 0.0866, 0.1151, 0.5882], ["B", "16b", 0.058, 0.233, 0.273]]}}, "values": {"formation_energy_eV_per_atom": -0.306, "energy_above_hull_meV_per_atom": 0, "cohesive_energy_eV_per_atom": 6.11, "band_gap_eV": 0.0, "states_at_fermi_level_per_eV_per_atom": 0.41, "unenhanced_sommerfeld_coefficient_mJ_per_K2_per_mol_of_atoms": 0.95, "density_g_per_cm3": 13.83, "volume_Å3_per_atom": 12.39, "magnetic_order": "none", "formation_energy_with_spin_orbit_eV_per_atom": -0.291, "band_gap_with_spin_orbit_eV": 0.0, "states_at_fermi_level_with_spin_orbit_per_eV_per_atom": 0.4, "dimensions_of_bonding": 3, "is_polar": true, "nearest_neighbours_Å": {"Ir–B": 2.11, "Pd–B": 2.26}, "neighbours": {"Ir": "4 B at 2.11 to 2.16 Å, 3 Ir (1 at 2.71 and 2 at 2.76 Å) and 5 Pd at 2.74 to 3.05 Å", "Pd": "3 B (1 at 2.26, 1 at 2.32 and 1 at 2.49 Å), 5 Ir at 2.74 to 3.05 Å and 3 Pd (2 at 2.76 and 1 at 2.80 Å)", "B": "4 Ir at 2.11 to 2.16 Å and 3 Pd (1 at 2.26, 1 at 2.32 and 1 at 2.49 Å)"}, "lowest_mixture_of_other_formulas": [{"formula": "Ir4B3", "space_group": "Fmm2", "share_of_atoms": 0.583, "formation_energy_eV_per_atom": -0.26, "structure_is_from": "our own calculations"}, {"formula": "Pd4B", "space_group": "C2/c", "share_of_atoms": 0.417, "formation_energy_eV_per_atom": -0.246, "structure_is_from": "Alexandria"}], "energy_above_that_mixture_meV_per_atom": -52}, "measured": ["Measured at an unlisted temperature: a = 8.771 Å, b = 10.131 Å and c = 6.621 Å (Klünter et al., Journal of Alloys and Compounds, 1994; COD 1511191). The relaxed volume is 1.0% larger. In the measured cell, the relaxed fractional coordinates put every atom within 0.05 Å of its measured place.", "Measured: volume 12.26 Å³/atom (diffraction)."], "notes_on_the_results": {"notes": ["The formation energy is relative to fcc Ir, fcc Pd (ferromagnetic in r²SCAN, unlike the real metal; the moments lower it by about 10 meV per atom) and α-rhombohedral B.", "The relaxed crystal is itself among the listed phases, one from the Materials Project, and the Materials Project or the COD lists a sample in its space group.", "No lower state came from starting with parallel or opposed spins."]}, "run_times": {"relaxation_and_ground_state": ["Our DFT code, r²SCAN single point, 7 runs (12 atoms): from 15 s (245 k-points, light settings) to 42 s (576 k-points) on 4 vCPUs (AMD EPYC), summing to 2.8 min.", "Our DFT code, r²SCAN single point, 5 runs (spin-polarised, light settings): from 12 s (12 atoms, 245 k-points) to 37 s (24 atoms, 128 k-points) on 16 vCPUs (AMD EPYC), summing to 1.9 min.", "Our DFT code, r²SCAN relaxation (12 atoms, 288 k-points, 6 steps): 11 s on 16 vCPUs (AMD EPYC).", "Our DFT code, r²SCAN single point with band energies (12 atoms, 7×7×7 k-mesh, bands at 254 k-points): 24 s on 16 vCPUs (AMD EPYC).", "Our DFT code, r²SCAN single point with density of states (12 atoms, 189 k-points, 1,512-point k-mesh for the density of states): 17 s on 16 vCPUs (AMD EPYC).", "Our DFT code, r²SCAN+SOC single point with density of states (12 atoms, 189 k-points, 1,512-point k-mesh for the density of states): 66 s on 16 vCPUs (AMD EPYC).", "Together these used 73 vCPU-minutes."]}}